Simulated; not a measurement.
{"formula": "Ba3Ga2Al2", "space_group": "Immm", "property": "magnetic ground state among collinear orders", "method": {"name": "r²SCAN", "program": "dft", "known_error": "On metals with no moment on V to Ni or in an f shell in our tests, it told rightly whether a magnet has a net moment or is an antiferromagnet in 4 of 7, gave moments to 7 of 18 that have no magnetic order, and made weak magnets' moments several times too large. Its competing phases and elements may have used any of our builds. Put on one zero, their energies agreed within 0.13 meV per atom in nine of ten, but about one magnetic run in fifty ended in another state."}, "notes": ["The polarisation is averaged over about 0.1 eV.", "This is the lowest state found from two collinear starts."], "caution": "Some of these results are doubtful; see the notes after them.", "values": {"magnetic_order": "ferromagnetic", "kind_of_order_is_decided_in_this_method": false, "net_moment_μB_per_formula_unit": 0.22, "magnetisation_T": 0.011, "spin_polarisation_at_fermi_level_percent": 6}, "structure": {"cell": {"a": 4.502, "b": 5.2, "c": 20.196}, "sites": [["Ba", "2a", 0, 0, 0], ["Ba", "4j", 0.5, 0, 0.1842], ["Ga", "4j", 0.5, 0, 0.37], ["Al", "4i", 0, 0, 0.4331]], "relaxed_in": "r²SCAN", "starting_structure": "a calculated one from the Alexandria database"}, "ground_state": {"method": "r²SCAN", "program": "dft", "energy_above_hull_meV_per_atom": 51}, "notes_on_the_results": {"notes": ["The magnetic order is undecided, since no order with opposed spins was tried. The values are for parallel spins. The moment lies between the atoms. DFT often gives a metal weak moments that the real one lacks, so this one's may not be real."]}}